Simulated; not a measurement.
{"series": "Ions by the loss of Br from SeOₙBr, in the gas", "what_changes": "the number of O ligands, n", "about": "These values are gathered from the members' own records, and the series may have further members that aren't given here. A pair of members is compared in the methods that have both. The methods disagree on it if two put it in opposite orders, each by more than any stated margin, and it's otherwise too close to tell if one is within that margin. Signs are counted likewise. A percentage is null where the mean size is within the margin. Agreement between methods doesn't show that they're right.", "quantities": [{"quantity": "the threshold at 0 K of dissociative attachment, with the electron on what is lost, in eV", "methods_and_checks": ["A threshold is the least energy that an electron has to bring for the parts at rest, with no barrier or resonance calculated, and a negative one means that the step gives out energy. Single points in PySCF, in a triple-zeta basis with diffuse functions (quadruple zeta for CCSD(T)), on ωB97X-D3(BJ) structures, with a shared spin–orbit shift and, unless the value is vertical, zero-point energy. A member may never have been made. Each ion has the lowest form that any start reached. Other isomers weren't searched for, and may lie lower. Thresholds of attachment aren't checked against measurements."], "members": [{"member": "e⁻ + SeBr → Se + Br⁻", "ωB97M-V": -1.0, "PBE0-D3(BJ)": -0.82, "r²SCAN-D4": -0.83, "B2GP-PLYP-D3(BJ)": -0.99, "CCSD(T)": -1.05}, {"member": "e⁻ + SeOBr → SeO + Br⁻", "ωB97M-V": -1.53, "PBE0-D3(BJ)": -1.35, "r²SCAN-D4": -1.37, "B2GP-PLYP-D3(BJ)": -1.55, "CCSD(T)": -1.52}, {"member": "e⁻ + SeO2Br → SeO2 + Br⁻", "ωB97M-V": -3.15, "PBE0-D3(BJ)": -2.81, "r²SCAN-D4": -2.78, "B2GP-PLYP-D3(BJ)": -3.19, "CCSD(T)": -3.24}], "agreement": {"margin": 0.05, "all methods": {"on_each_member's_sign": {"agree": 3, "disagree": 0}, "on_each_pair's_order": {"agree": 3, "disagree": 0}}, "PBE0-D3(BJ) against ωB97M-V": {"on_each_member's_sign": {"agree": 3, "disagree": 0}, "on_each_pair's_order": {"agree": 3, "disagree": 0}, "mean_difference": 0.233, "mean_absolute_difference_as_percent_of_the_mean_size": 12.3, "mean_absolute_difference_in_changes_between_members_as_percent_of_their_mean_size": 7.4}, "r²SCAN-D4 against ωB97M-V": {"on_each_member's_sign": {"agree": 3, "disagree": 0}, "on_each_pair's_order": {"agree": 3, "disagree": 0}, "mean_difference": 0.233, "mean_absolute_difference_as_percent_of_the_mean_size": 12.3, "mean_absolute_difference_in_changes_between_members_as_percent_of_their_mean_size": 9.8}, "B2GP-PLYP-D3(BJ) against ωB97M-V": {"on_each_member's_sign": {"agree": 3, "disagree": 0}, "on_each_pair's_order": {"agree": 3, "disagree": 0}, "mean_difference": -0.0167, "mean_absolute_difference_as_percent_of_the_mean_size": 1.2, "mean_absolute_difference_in_changes_between_members_as_percent_of_their_mean_size": 2.3}, "CCSD(T) against ωB97M-V": {"on_each_member's_sign": {"agree": 3, "disagree": 0}, "on_each_pair's_order": {"agree": 3, "disagree": 0}, "mean_difference": -0.0433, "mean_absolute_difference_as_percent_of_the_mean_size": 2.6, "mean_absolute_difference_in_changes_between_members_as_percent_of_their_mean_size": 4.7}}}, {"quantity": "the threshold at 0 K of dissociative ionisation, in eV", "methods_and_checks": ["A threshold is the least energy that an electron has to bring for the parts at rest, with no barrier or resonance calculated, and a negative one means that the step gives out energy. Single points in PySCF, in a triple-zeta basis with diffuse functions (quadruple zeta for CCSD(T)), on ωB97X-D3(BJ) structures, with a shared spin–orbit shift and, unless the value is vertical, zero-point energy. A member may never have been made. Each ion has the lowest form that any start reached. Other isomers weren't searched for, and may lie lower. The check that follows covers only the members that are marked as within it. On 16 measured thresholds of dissociative ionisation (of halomethanes, three hydrides and three carbonyls), ωB97M-V is off by a mean of 0.25 eV (2.1%), which passes the limit of 3% that was set beforehand, as do its trends."], "members": [{"member": "e⁻ + SeBr → Se⁺ + Br + 2 e⁻", "ωB97M-V": 11.95, "PBE0-D3(BJ)": 12.17, "r²SCAN-D4": 12.28, "B2GP-PLYP-D3(BJ)": 11.87, "CCSD(T)": 11.8}, {"member": "e⁻ + SeOBr → SeO⁺ + Br + 2 e⁻", "ωB97M-V": 11.69, "PBE0-D3(BJ)": 12.05, "r²SCAN-D4": 12.14, "B2GP-PLYP-D3(BJ)": 11.57, "CCSD(T)": 11.6}, {"member": "e⁻ + SeO2Br → SeO2⁺ + Br + 2 e⁻", "ωB97M-V": 11.65, "PBE0-D3(BJ)": 11.96, "r²SCAN-D4": 12.03, "B2GP-PLYP-D3(BJ)": 11.87, "CCSD(T)": 11.75}], "agreement": {"margin": 0.05, "all methods": {"on_each_member's_sign": {"agree": 3, "disagree": 0}, "on_each_pair's_order": {"agree": 1, "disagree": 1, "too_close_to_tell": 1}}, "PBE0-D3(BJ) against ωB97M-V": {"on_each_member's_sign": {"agree": 3, "disagree": 0}, "on_each_pair's_order": {"agree": 2, "disagree": 0, "too_close_to_tell": 1}, "mean_difference": 0.297, "mean_absolute_difference_as_percent_of_the_mean_size": 2.5, "mean_absolute_difference_in_changes_between_members_as_percent_of_their_mean_size": 46.7}, "r²SCAN-D4 against ωB97M-V": {"on_each_member's_sign": {"agree": 3, "disagree": 0}, "on_each_pair's_order": {"agree": 2, "disagree": 0, "too_close_to_tell": 1}, "mean_difference": 0.387, "mean_absolute_difference_as_percent_of_the_mean_size": 3.3, "mean_absolute_difference_in_changes_between_members_as_percent_of_their_mean_size": 40.0}, "B2GP-PLYP-D3(BJ) against ωB97M-V": {"on_each_member's_sign": {"agree": 3, "disagree": 0}, "on_each_pair's_order": {"agree": 1, "disagree": 0, "too_close_to_tell": 2}, "mean_difference": 0.00667, "mean_absolute_difference_as_percent_of_the_mean_size": 1.2, "mean_absolute_difference_in_changes_between_members_as_percent_of_their_mean_size": 113.3}, "CCSD(T) against ωB97M-V": {"on_each_member's_sign": {"agree": 3, "disagree": 0}, "on_each_pair's_order": {"agree": 1, "disagree": 0, "too_close_to_tell": 2}, "mean_difference": -0.0467, "mean_absolute_difference_as_percent_of_the_mean_size": 1.0, "mean_absolute_difference_in_changes_between_members_as_percent_of_their_mean_size": 83.3}}}, {"quantity": "the threshold at 0 K of dissociative attachment, with the electron on what remains, in eV", "methods_and_checks": ["A threshold is the least energy that an electron has to bring for the parts at rest, with no barrier or resonance calculated, and a negative one means that the step gives out energy. Single points in PySCF, in a triple-zeta basis with diffuse functions (quadruple zeta for CCSD(T)), on ωB97X-D3(BJ) structures, with a shared spin–orbit shift and, unless the value is vertical, zero-point energy. A member may never have been made. Each ion has the lowest form that any start reached. Other isomers weren't searched for, and may lie lower. Thresholds of attachment aren't checked against measurements."], "members": [{"member": "e⁻ + SeBr → Se⁻ + Br", "ωB97M-V": 0.25, "PBE0-D3(BJ)": 0.45, "r²SCAN-D4": 0.44, "B2GP-PLYP-D3(BJ)": 0.31, "CCSD(T)": 0.25}, {"member": "e⁻ + SeOBr → SeO⁻ + Br", "ωB97M-V": 0.26, "PBE0-D3(BJ)": 0.51, "r²SCAN-D4": 0.63, "B2GP-PLYP-D3(BJ)": 0.37, "CCSD(T)": 0.32}, {"member": "e⁻ + SeO2Br → SeO2⁻ + Br", "ωB97M-V": -1.87, "PBE0-D3(BJ)": -1.55, "r²SCAN-D4": -1.38, "B2GP-PLYP-D3(BJ)": -1.77, "CCSD(T)": -1.77}], "agreement": {"margin": 0.05, "all methods": {"on_each_member's_sign": {"agree": 3, "disagree": 0}, "on_each_pair's_order": {"agree": 2, "disagree": 0, "too_close_to_tell": 1}}, "PBE0-D3(BJ) against ωB97M-V": {"on_each_member's_sign": {"agree": 3, "disagree": 0}, "on_each_pair's_order": {"agree": 2, "disagree": 0, "too_close_to_tell": 1}, "mean_difference": 0.257, "mean_absolute_difference_as_percent_of_the_mean_size": 32.4, "mean_absolute_difference_in_changes_between_members_as_percent_of_their_mean_size": 5.6}, "r²SCAN-D4 against ωB97M-V": {"on_each_member's_sign": {"agree": 3, "disagree": 0}, "on_each_pair's_order": {"agree": 2, "disagree": 0, "too_close_to_tell": 1}, "mean_difference": 0.35, "mean_absolute_difference_as_percent_of_the_mean_size": 44.1, "mean_absolute_difference_in_changes_between_members_as_percent_of_their_mean_size": 14.1}, "B2GP-PLYP-D3(BJ) against ωB97M-V": {"on_each_member's_sign": {"agree": 3, "disagree": 0}, "on_each_pair's_order": {"agree": 2, "disagree": 0, "too_close_to_tell": 1}, "mean_difference": 0.09, "mean_absolute_difference_as_percent_of_the_mean_size": 11.3, "mean_absolute_difference_in_changes_between_members_as_percent_of_their_mean_size": 2.3}, "CCSD(T) against ωB97M-V": {"on_each_member's_sign": {"agree": 3, "disagree": 0}, "on_each_pair's_order": {"agree": 2, "disagree": 0, "too_close_to_tell": 1}, "mean_difference": 0.0533, "mean_absolute_difference_as_percent_of_the_mean_size": 6.7, "mean_absolute_difference_in_changes_between_members_as_percent_of_their_mean_size": 4.7}}}]}